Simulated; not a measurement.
{"step": "CH3CH2CH2CH2* → CH3CH2CH2CH* + H*", "face": "Ir(211)", "about": "Part of a network of reactions for the thermal atomic layer deposition of Ir on itself. The slab was cut from the crystal at rev-vdW-DF2's lattice (a = 3.859 Å), and is 8.5 Å thick, with its lowest 50% of atoms held. It has (111) terraces three atoms wide, between (100) steps. In rev-vdW-DF2's tests of this slab with Cl, CO and an adatom, a finer k-mesh than the energies' moved an energy of adsorption by up to 0.008 eV (0.4%), a wider cell (where the site was the same) by 0.009 eV (0.5%), and more held layers by 0.02 eV (1.2%), where the percentages are of those energies' mean size.", "method": "Plane-wave PAW DFT in our DFT code. rev-vdW-DF2 made the structures and vibrations, from starts that learned potentials proposed, and r²SCAN+rVV10, optB88-vdW and RPBE are single points on those structures. optB88-vdW is close kin to rev-vdW-DF2, so their agreement shows little, and RPBE has no dispersion, so it binds large fragments too weakly. A star marks what is adsorbed. Each fragment is alone in its cell on a clean face, where a film that grows is crowded and rough. Energies are electronic, with no zero-point energy unless they say so. The slab is Ir72, with its lowest 36 atoms held, in a cell of 1.09 nm² by 27.5 Å, with a dipole correction. Its k-mesh is 2×2 shifted for structures and 3×3 shifted for energies, which are extrapolated from a Gaussian smearing of 0.2 eV. Each energy had a search for lower electronic states. rev-vdW-DF2's also tested for a magnet, and the other methods have spin only where it found one. Wavenumbers are with the slab held still, so by the reduced mass the stretch of a bond to one of its atoms is too low, by up to about half where that atom is much the lighter. Reactants and products are each at their lowest found, and apart, from runs that aren't among those timed here. Atoms count as bonded within 1.22 times the sum of their covalent radii plus 0.1 Å, and hollows of different stacking aren't told apart.", "search": "The learned potential PET-MAD began 18 scans and 40 guesses with the bonds half made, and refined the lowest, which it also tried at 24 other places. Another learned potential climbed from 32 copies of the lowest tops. DFT tried 3 of the lowest paths, and a lower one may exist. Moves between sites and conformers are taken to be faster than the step. One calculator jumped between all these structures, which is the likely cause of any warning on its trajectory's energy.", "known_errors": ["Against 15 barriers of small molecules on Ru, Rh, Ir and NiAl, derived from measurements (three are those of functionals that match molecular beams, one of them RPBE), the mean absolute error was 0.41 eV (46% of the mean size) in rev-vdW-DF2, 0.50 (55%) in r²SCAN+rVV10, 0.35 (39%) in optB88-vdW and 0.16 (18%) in RPBE. On average rev-vdW-DF2 put the 7 from the gas 0.56 eV (77%) too low, the 5 splittings on the surface 0.29 eV (31%) too low and the 3 recombinations 0.28 eV (22%) too high. In rev-vdW-DF2, 29 differences between them of over 0.2 eV (0.87 on average) were 58% off, and 86% had the right sign. So rev-vdW-DF2 missed our pass mark (0.2 eV and 25%, with differences under 50% off and 85% right in sign). RPBE met it. Trends between faces are barely tested. No measured case had a halogen, a precursor or a large ligand, or was on Mo or a silicide.", "A random 162 steps were searched again on PET-MAD alone, about three times as hard and from another seed. In rev-vdW-DF2 its top was over 0.1 eV lower (about 14% of a typical barrier) in 24, and that much higher in 11. Only 10 of the lower ones were converged saddles that lead to the products, and those were at most 0.5 eV lower.", "As a test of the program alone, VASP made r²SCAN+rVV10 single points on the same structures for 1099 steps of smaller fragments without spin. Its barriers differed from our DFT code's by a mean 0.004 eV (0.6% of their mean size), and by at most 0.03."], "outcome": "The top is a saddle that was converged on DFT's forces, with a negative curvature along its mode. DFT relaxations from its two sides gave the structures before and after it. Those could stop at 0.05 eV/Å, so either may be a shelf and no true minimum.", "top_above_the_reactants_eV": {"rev-vdW-DF2": 0.07, "r²SCAN+rVV10": 0.06, "optB88-vdW": 0.09, "RPBE": 0.08, "range": "0.03 eV, of values near zero (0.03 eV without RPBE)"}, "reaction_energy_eV": {"rev-vdW-DF2": -0.55, "r²SCAN+rVV10": -0.58, "optB88-vdW": -0.53, "RPBE": -0.53, "range": "0.05 eV, 9% of their mean size (0.05 eV without RPBE)", "signs": "agree"}, "rates": {"about": "By transition-state theory, at kT/h over the highest in free energy of the top and the two sides, with no tunnelling, diffusion or count of equivalent paths. Where two fragments meet, a constant is per site, and is to be multiplied by both coverages. The adsorbate's atoms vibrate harmonically on a rigid slab, with imaginary modes and those under 50 cm⁻¹ raised to that, which understates the entropy of what is loosely bound.", "°C": [200, 300, 400], "forward": {"rev-vdW-DF2_zero_point_change_to_the_top_eV": -0.09, "rev-vdW-DF2_prefactor_over_the_top_at_300_°C_per_s": "1.1e+13", "log10_rate_constant_per_s": {"rev-vdW-DF2": [13.0, 13.1, 13.1], "r²SCAN+rVV10": [13.0, 13.1, 13.1], "optB88-vdW": [13.0, 13.1, 13.1], "RPBE": [13.0, 13.1, 13.1], "range": [0.0, 0.0, 0.0], "range_without_RPBE": [0.0, 0.0, 0.0]}}, "backward": {"rev-vdW-DF2_zero_point_change_to_the_top_eV": 0.01, "rev-vdW-DF2_prefactor_over_the_top_at_300_°C_per_s": "9.1e+12", "log10_rate_constant_per_s": {"rev-vdW-DF2": [6.1, 7.4, 8.2], "r²SCAN+rVV10": [5.7, 7.0, 8.0], "optB88-vdW": [6.3, 7.5, 8.3], "RPBE": [6.3, 7.5, 8.4], "range": [0.6, 0.5, 0.4], "range_without_RPBE": [0.6, 0.5, 0.3]}}}, "in_rev-vdW-DF2": {"apart": {"CH3CH2CH2CH2*": "C to 2 Ir; H to 1 Ir", "CH3CH2CH2CH*": "C to 2 Ir", "H*": "H to 2 Ir"}, "along_the_path": {"before": {"eV_against_the_top_on_the_structures_mesh": -0.12, "parting_C1–H2_Å": 1.21, "bonded": "C to 2 Ir; H to 1 Ir"}, "top": {"eV_against_the_top_on_the_structures_mesh": 0.0, "parting_C1–H2_Å": 1.55, "bonded": "C to 2 Ir; H to 1 Ir"}, "after": {"eV_against_the_top_on_the_structures_mesh": -0.61, "parting_C1–H2_Å": 2.84, "bonded": "C to 2 Ir; H to 2 Ir"}}, "at_the_top": {"bonds_to_the_slab_Å": {"C1–Ir(s)": [2.07, 2.22], "H2–Ir(s)": [1.66]}, "own_bonds_Å": {"C1–C4": 1.52, "C4–C7": 1.53, "C7–C10": 1.53}, "bader_charge_e": -0.12, "bader_charges_e": {"C1": -0.24, "C4": 0.05, "C7": 0.05, "C10": 0.03}, "work_function_eV": {"clean": 5.53, "with_it": 5.03}, "d_band_centre_of_the_bonded_atoms_when_clean_eV": -1.9, "largest_move_of_a_slab_atom_Å": 0.09, "wavenumbers_cm-1": "732i 31 59 84 99 173 222 244 321 409 494 541 722 840 875 949 990 1027 1056 1070 1175 1227 1261 1277 1314 1360 1409 1428 1441 1447 1949 2891 2907 2918 2930 2931 2951 2989 3007", "structure_Å": "C1 0.00 0.00 1.67; H2 0.97 -1.20 1.74; H3 -0.64 -0.51 2.41; C4 0.85 1.10 2.29; H5 1.59 1.46 1.55; H6 1.42 0.68 3.13; C7 0.00 2.28 2.78; H8 -0.57 2.69 1.93; H9 -0.74 1.92 3.52; C10 0.87 3.38 3.39; H11 1.46 3.01 4.24; H12 1.58 3.77 2.64; H13 0.26 4.22 3.74; Ir(s) -1.21 0.42 0.04; Ir(s) 0.91 -1.27 0.09"}}, "run_times": ["a search for a fragment's poses with the learned potential PET-MAD (85 atoms): 873 s on 16 vCPUs (Intel Xeon).", "a search for a step's saddles with the learned potential PET-MAD (85 atoms): 1,083 s on 16 vCPUs (AMD EPYC).", "rev-vdW-DF2 search for a saddle and its ends in our DFT code, with the learned potential PET-MAD choosing the steps (85 atoms): 1,190 s on 16 vCPUs (AMD EPYC).", "rev-vdW-DF2 relaxation of a slab in our DFT code (72 atoms): 37 s on 16 vCPUs (AMD EPYC).", "rev-vdW-DF2 single point on a slab in our DFT code, with a search for lower electronic states, 3 runs (72 to 85 atoms): 43 to 563 s each on 16 vCPUs (AMD EPYC, Intel Xeon).", "r²SCAN+rVV10 single point on a slab in our DFT code, with a search for lower electronic states, 2 runs (72 to 85 atoms): 256 to 302 s each on 16 vCPUs (AMD EPYC).", "optB88-vdW single point on a slab in our DFT code, with a search for lower electronic states, 2 runs (72 to 85 atoms): 73 to 76 s each on 16 vCPUs (AMD EPYC).", "RPBE single point on a slab in our DFT code, with a search for lower electronic states, 2 runs (72 to 85 atoms): 53 to 195 s each on 16 vCPUs (AMD EPYC, Intel Xeon).", "searches for saddles and their ends with a learned potential, and not DFT (85 atoms): 14 s on one shared H100.", "rev-vdW-DF2 force constants of an adsorbate by finite differences in our DFT code, 3 runs (85 atoms): 516 to 1,544 s each on 16 vCPUs (AMD EPYC, Intel Xeon)."]}